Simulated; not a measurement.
{"formula": "ZrRhGa4", "space_group": "Cmcm", "property": "orbital make-up of the electronic states", "method": {"name": "r²SCAN, with Löwdin's projections of the states", "program": "our DFT code", "known_error": "In our tests on 61 crystals, our DFT code and VASP agreed within 0.05 eV on a centre and 1 point on a share nine times in ten, but another choice of orbitals often changes a share by 10 to 60% of itself, and typically moves a centre by 0.1 eV, or by 0.3 for an early metal's d and 0.7 for a metal's p."}, "notes": ["Our DFT code projects the states on free atoms' orbitals, made orthogonal by Löwdin's method, and our own script averages over energy, so counts and shares are approximate.", "A shell's centre is the mean energy of the middle 80% of its filled states, over all its element's atoms, and its marks are the means around their 10% and 90% points. Its count includes its share of the bonds, so a formally empty shell has one too.", "Energies are from the Fermi level, and states are counted down to −12 eV, or −17 for Zr 4d, Ga 4s and Ga 4p. A shell may have gaps between its marks, so its centre is a mean and needn't be a level. Weight in a distant band can pull a mark far out, and the centre too.", "Densities of states are of both spins, and are converged to about 5%, except beside narrow peaks and in dips. Those at the Fermi level are averaged over about 0.1 eV, so beside a steep edge they take in its tail.", "The rest of the states lies in shells that aren't named, such as most elements' outer s, or in no orbital, as between the atoms. Most metals' empty p shells aren't projected on, so their neighbours' counts and shares take in part of that weight."], "values": {"filled_shells": {"Zr 4d": {"electrons_per_atom": 3.0, "centre_eV": -2.42, "lower_mark_eV": -6.4, "upper_mark_eV": -0.4}, "Rh 4d": {"electrons_per_atom": 8.4, "centre_eV": -3.17, "lower_mark_eV": -5.3, "upper_mark_eV": -1.5}, "Ga 4s": {"electrons_per_atom": 1.0, "centre_eV": -6.93, "lower_mark_eV": -10.2, "upper_mark_eV": -2.7}, "Ga 4p": {"electrons_per_atom": 2.1, "centre_eV": -3.97, "lower_mark_eV": -8.7, "upper_mark_eV": -1.0}}, "states_at_the_fermi_level_per_eV_per_atom": 0.34, "mean_states_per_eV_per_atom_in_ranges_from_the_fermi_level": {"−1.5 to 0 eV": 0.41, "−0.3 to 0 eV": 0.36, "0 to 0.3 eV": 0.29, "0 to 1.5 eV": 0.46}, "shares_at_the_fermi_level_percent": {"Zr 4d": 37, "Ga 4p": 35, "Rh 4d": 16, "Ga 4s": 7, "the rest": 5}, "states_at_the_fermi_level_per_eV_per_atom_of_its_element": {"Zr 4d": 0.75, "Rh 4d": 0.32, "Ga 4s": 0.035, "Ga 4p": 0.18}}, "structure": {"cell": {"a": 4.075, "b": 15.087, "c": 6.496}, "sites": [["Zr", "4c", 0, 0.3801, 0.25], ["Rh", "4c", 0, 0.7205, 0.25], ["Ga", "4a", 0, 0, 0], ["Ga", "4c", 0, 0.5607, 0.25], ["Ga", "8f", 0, 0.1776, 0.0449]], "relaxed_in": "r²SCAN", "starting_structure": "a calculated one from the Alexandria database"}, "ground_state": {"method": "r²SCAN", "program": "our DFT code", "energy_above_hull_meV_per_atom": 107, "magnetic_order": "none"}, "notes_on_the_results": {"notes": ["Within 1.5 eV of the Fermi level the density of states, per eV and atom and averaged over about 0.1 eV, is highest (0.66) at +0.80 eV. Within 1.5 eV of the Fermi level it is lowest (0.25) at +0.35 eV."]}, "run_times": {"this_property": ["Our DFT code, r²SCAN single point with density of states (12 atoms, 486 k-points, 2,890-point k-mesh for the density of states): 2.1 min on 16 vCPUs (Intel Xeon)."]}}